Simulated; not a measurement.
{"formula": "CaAg3O4", "space_group": "Pm-3n", "property": "Bader charges", "method": {"name": "r²SCAN, with Bader's analysis of the density", "program": "our DFT code", "known_error": "In our tests on over 100 crystals, our DFT code's and VASP's mean charges of an element differed by 0.01 e in the median, and by about 0.3 e at most, in perchlorates, where our DFT code's match a calculation with all the electrons."}, "notes": ["A Bader charge is not an oxidation state: in a salt it's usually smaller, and in an alloy it also counts how the atoms share the space.", "Our own script averages the atoms' charges, and gives any maximum of the density on a bond between two like atoms of a non-metal or metalloid to those atoms.", "Electrons between the atoms, as in an electride, count as an atom's unless the density has a maximum there."], "caution": "The crystal's structure or ground state is in some doubt; see the notes after the results.", "values": {"mean_charges_e": {"Ag": 0.85, "Ca": 1.63, "O": -1.04}, "mean_basin_volumes_Å3": {"Ag": 15.7, "Ca": 12.0, "O": 12.0}}, "structure": {"cell": {"a": 5.98}, "sites": [["Ag", "6c", 0.25, 0, 0.5], ["Ca", "2a", 0, 0, 0], ["O", "8e", 0.25, 0.25, 0.25]], "relaxed_in": "r²SCAN", "starting_structure": "a calculated one, made by putting other elements into a structure from the Materials Project or the Crystallography Open Database and relaxing it with the learned potential PET-OMat"}, "ground_state": {"method": "r²SCAN", "program": "our DFT code", "energy_above_hull_meV_per_atom": 12, "magnetic_order": "none"}, "notes_on_the_results": {"notes": ["The remaining notes are on the crystal's structure and ground state.", "By the formula's charges, there are holes on its Ag or its anions, which r²SCAN may spread too far. So the real crystal may have moments or a gap, as most other salts with such holes do in our calculations."]}, "run_times": {"this_property": ["Our DFT code, r²SCAN single point with Bader charges (16 atoms, 500 k-points): 18 s on 4 vCPUs (AMD EPYC)."]}}